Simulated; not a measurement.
{"formula": "Sr2Al2O5", "space_group": "Ima2", "property": "point defect", "of": {"defect": "Ti on Al's site", "site": ["Al", "4a", 0, 0, 0.4963]}, "method": {"name": "HSE06 supercell at one k-point, with the atoms held where r²SCAN left them after a search in PBEsol, and corrected for its size", "program": "VASP 6.6.1, with our DFT code for the band gap and the permittivities, and pydefect 0.10.1 for the correction", "known_error": "Twenty donors' levels were 0.13 eV from measured ones on average, but the eight deeper than 0.1 eV were 0.3 off and the worst 1.2."}, "notes": ["VASP then ran HSE06 on five of the defect's structures and on the perfect cell, with the atoms held. Those are the states that were stable in r²SCAN or might become so, with any other spin that lay lowest in PBEsol but that neither of the two could hold, and the hybrid hasn't tested any other charge. The valence-band top is the perfect cell's highest level, moved by r²SCAN's step from its k-point to the true top, and the gap of 4.6 eV is HSE06's by our DFT code.", "Where Ti has a partly filled d or f shell, its levels are less sure, since its structures and spins come from semilocal functionals, and a hybrid too can misplace such a shell.", "Only the nearest neighbours are listed, so longer bonds may be left out.", "The remaining notes are on the crystal's structure and ground state.", "The gap in r²SCAN is typically 20 to 30% too narrow, by our tests."], "caution": "Some of these results are doubtful; see the notes after them.", "values": {"host_band_gap_eV": 4.57, "stable_charges": [1, 0], "further_charges_may_be_stable": true, "transition_levels": [{"charges": "+1/0", "above_valence_band_eV": 2.96, "below_conduction_band_eV": 1.61}]}, "structure": {"cell": {"a": 14.867, "b": 5.547, "c": 5.423}, "sites": [["Sr", "8c", 0.1116, 0.0122, 0], ["Al", "4a", 0, 0, 0.4963], ["Al", "4b", 0.25, 0.572, 0.0237], ["O", "4b", 0.25, 0.6739, 0.33], ["O", "8c", 0.0072, 0.7478, 0.2474], ["O", "8c", 0.1414, 0.0489, 0.4858]], "relaxed_in": "r²SCAN", "starting_structure": "a calculated one from the Alexandria database"}, "ground_state": {"method": "r²SCAN", "program": "our DFT code", "energy_above_hull_meV_per_atom": 52, "magnetic_order": "none"}, "notes_on_the_results": {"notes": ["Charges from +1 to −3 were calculated, in a supercell of 90 atoms whose images lie 11.4 Å apart. There, at one mean-value k-point, away from Γ, VASP relaxed 21 defect structures with PBEsol, and then, with r²SCAN, the best at each charge that the defect held. A relaxation stops, often at its first step in the second functional, once it is predicted to gain under 4 meV more in the first or 8 meV in the second, and that gain is counted. One that runs out of steps may have up to 50 meV left. The size correction (after Kumagai and Oba) uses a static permittivity of 11 to 21 by axis. Of two sites it is on the one that is lowest at a charge of +1, by 0.98 eV in PBEsol. Its other charges were started only there, and on another site its levels may differ.", "The study in r²SCAN has these doubts. At a charge of −2, but for the move of the conduction-band bottom to HSE06's, electrons are bound hardly more deeply than in the perfect crystal, if at all, and may lie on the host. So that charge isn't counted. Whether a charge more negative than −1 is stable isn't known, since that turns on an energy that this method can't give. The hybrid ran only on its structures, so a level beside a charge of −2 isn't settled here either.", "As the Fermi level rises through the gap, the defect's charge goes from +1 to 0. (+1/0) lies 2.96 eV above the valence-band top and 1.61 eV below the conduction-band bottom. No negative state was found to be stable in the gap (though the crossing (0/−1) lies only 0.03 eV inside the conduction band).", "Counting from the valence-band top, the study from r²SCAN's energies, in the same gap, has (+1/0) at 3.41 eV; (0/−1) at 4.47 eV; (−1/−2) at 4.51 eV. Not all of that study's levels are settled.", "At a charge of +1, it has 6 O at 1.96 to 2.10 Å, where Al had 6 O at 1.94 to 2.12 Å. At a charge of 0, with one unpaired electron and 95% of the atoms' spin on one Ti, it has 6 O at 2.01 to 2.23 Å, where Al had 6 O at 1.94 to 2.12 Å.", "At a charge of −3, HSE06 leaves a force of 0.7 eV/Å, net of any in the perfect cell, on an atom of a localised state that misses being stable by 0.48 eV, so that state might gain up to some tenths of an eV by relaxing.", "In r²SCAN another spin lay about as low at a charge of −1. The hybrid may not have been run with that spin, so such a charge may be more stable than it seems here.", "HSE06 often makes so wide a gap too narrow, by a few tenths of an eV or, in the widest, by over 2 eV, so levels may lie further from one edge or both than is given, and one just inside the true gap may be missed."]}, "run_times": {"this_property": ["Our DFT code, r²SCAN single point (18 atoms, 36 k-points): 7 s on 4 vCPUs (AMD EPYC 9R45).", "Our DFT code, HSE06 single point (18 atoms, 32 k-points): 43 s on 16 vCPUs (Intel Xeon).", "Our DFT code, r²SCAN single point with band energies (18 atoms, 128 k-points, bands at 4 k-points): 37 s on 4 vCPUs (Intel Xeon Platinum 8259CL).", "Our DFT code, r²SCAN DFPT Γ-point phonons, permittivity and Born charges with their ground state (18 atoms, 36 k-points, further k-points of its own for the field's response): 77 s on 4 vCPUs (AMD EPYC).", "pydefect, finite-size charge corrections, 27 runs: 2 to 4 s each on 4 vCPUs (AMD EPYC), summing to 71 s.", "Its runs, timed or not, include those on the perfect crystal, and the semilocal search for the defect's structures."]}}